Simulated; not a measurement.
{"formula": "YTaO4", "space_group": "P2/c", "property": "relaxed structure and ground state", "method": {"name": "LAK", "program": "VASP 6.6.1", "in_general": "The crystal is relaxed with density functional theory in VASP, a plane-wave PAW code, using LAK, a meta-GGA functional, with spin. DFT starts from a learned potential's guess (PET-MAD or PET-OMat) where that lies near the starting structure, and from the starting structure too where the guess goes far. A few collinear magnetic orders are tried wherever a moment survives, and the relaxation keeps the starting symmetry unless such an order lowers it. All this is at 0 K, for perfectly ordered crystals, without zero-point energy, spin–orbit coupling, a Hubbard U or long-range dispersion forces. VASP gives the energies, forces and stresses, and our own optimiser moves the atoms and the cell, with the stress corrected for the finite cutoff."}, "structure": {"cell": {"a": 5.145, "b": 5.513, "c": 5.347, "beta": 96.02}, "sites": [["Y", "2e", 0, 0.2336, 0.25], ["Ta", "2f", 0.5, 0.6958, 0.25], ["O", "4g", 0.2526, 0.0858, 0.5985], ["O", "4g", 0.2691, 0.4358, 0.9924]], "relaxed_in": "LAK", "starting_structure": "a measured one from the Crystallography Open Database", "before_relaxation": {"space_group": "P2/c", "cell": {"a": 5.111, "b": 5.451, "c": 5.298, "beta": 96.45}, "sites": [["Y", "2e", 0, 0.2342, 0.25], ["Ta", "2f", 0.5, 0.6944, 0.25], ["O", "4g", 0.252, 0.084, 0.602], ["O", "4g", 0.268, 0.434, 0.989]]}}, "values": {"volume_Å3_per_atom": 12.57, "density_g_per_cm3": 7.35, "formation_energy_eV_per_atom": -3.612, "band_gap_eV": 4.76, "least_direct_gap_eV": 5.13, "magnetic_order": "none"}, "measured": ["Measured at an unlisted temperature: a = 5.111 Å, b = 5.451 Å, c = 5.298 Å and β = 96.45° (Brixner and Chen, Journal of the Electrochemical Society 130, 2435, 1983; COD 1535553). The relaxed volume is 2.8% larger. In the measured cell, the relaxed fractional coordinates put every atom within 0.03 Å of its measured place."], "notes_on_the_results": {"notes": ["Relaxed YTaO₄: space group P2/c, 12 atoms in the primitive cell, 12.57 Å³ per atom, 7.35 g/cm³", "Neighbours: Y has 8 O at 2.31 to 2.56 Å. Ta has 6 O (2 at 1.87, 2 at 1.99 and 2 at 2.24 Å). O1 has 1 Ta at 1.87 Å and 2 Y at 2.31 and 2.38 Å. O2 has 2 Ta at 1.99 and 2.24 Å and 2 Y at 2.34 and 2.56 Å. The shortest Ta–Ta distance is 3.44 Å, Y–Ta 3.53 Å and Y–Y 3.71 Å.", "Formation energy: −3.612 eV per atom, from hcp Y (space group P6_3/mmc, ferromagnetic in LAK, unlike the real metal), bcc Ta (space group Im-3m) and O₂ molecules.", "Magnetism: no moments survive from a start with parallel spins.", "Band gap (LAK): 4.76 eV, indirect, from Γ to a point near k = (0.34, 0.5, 0.36). The least direct gap is 5.13 eV, at a point near k = (0.27, 0.29, 0.3). Here k is in the reciprocal axes of the conventional cell."]}, "run_times": {"this_calculation": ["VASP, LAK single point, 2 runs (12 atoms): 3.6 min (36 k-points, spin-polarised, light settings) and 4.3 min (150 k-points) on 4 vCPUs (AMD EPYC).", "The learned potential PET-OMat, finite-difference Hessian to precondition DFT's relaxation (12 atoms): 10 s on 4 vCPUs (AMD EPYC).", "VASP, LAK relaxation (12 atoms, 36 k-points, 3 steps): 2.5 min on 16 vCPUs (AMD EPYC).", "VASP, LAK single point with band energies (12 atoms, 60 k-points, bands at 246 k-points): 8.2 min on 16 vCPUs (AMD EPYC).", "Together these used 3.4 vCPU-hours."]}}